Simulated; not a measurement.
{"step": "MoCp2Cl2* + AlH2* → MoCp2Cl* + AlH2Cl*", "abbreviations": {"Cp": "cyclopentadienyl, C5H5"}, "face": "Mo(110)", "about": "Part of a network of reactions for the thermal atomic layer deposition of Mo on itself. The slab was cut from the crystal at rev-vdW-DF2's lattice (a = 3.149 Å), and is 6.7 Å thick, with its lowest 50% of atoms held. In rev-vdW-DF2's tests of this slab with Cl, CO and an adatom, a finer k-mesh than the energies' moved an energy of adsorption by up to 0.03 eV (1.5%), a wider cell (where the site was the same) by 0.02 eV (0.8%), and more held layers by 0.02 eV (0.9%), where the percentages are of those energies' mean size. ", "method": "Plane-wave PAW DFT in our DFT code. rev-vdW-DF2 made the structures and vibrations, from starts that learned potentials proposed, and r²SCAN+rVV10, optB88-vdW and RPBE are single points on those structures. optB88-vdW is close kin to rev-vdW-DF2, so their agreement shows little, and RPBE has no dispersion, so it binds large fragments too weakly. A star marks what is adsorbed. Each fragment is alone in its cell on a clean face, where a film that grows is crowded and rough. Energies are electronic, with no zero-point energy unless they say so. The slab is Mo100, with its lowest 50 atoms held, in a cell of 1.75 nm² by 27.5 Å, with a dipole correction. Its k-mesh is 2×2 shifted for structures and 3×3 for energies, which are extrapolated from a Gaussian smearing of 0.2 eV. Each energy had a search for lower electronic states. rev-vdW-DF2's also tested for a magnet, and the other methods have spin only where it found one. Wavenumbers are with the slab held still, so by the reduced mass the stretch of a bond to one of its atoms is too low, by up to about half where that atom is much the lighter. Reactants and products are each at their lowest found, and apart, from runs that aren't among those timed here. For a metal complex that any cycle doses, a whole silane, H2, O2, O3 and N2O, that is only among the forms in which it lands from the gas. Atoms count as bonded within 1.22 times the sum of their covalent radii plus 0.1 Å, and hollows of different stacking aren't told apart.", "search": "The learned potential PET-MAD began 36 scans and 80 guesses with the bonds half made, and refined the lowest. Another learned potential climbed from 32 copies of the lowest tops. A second search began from a low pose of MoCp2Cl2* that DFT had relaxed. DFT tried 1 of the lowest paths, and a lower one may exist. Moves between sites and conformers are taken to be faster than the step. One calculator jumped between all these structures, which is the likely cause of any warning on its trajectory's energy.", "known_errors": ["Against 15 barriers of small molecules on Ru, Rh, Ir and NiAl, derived from measurements (three are those of functionals that match molecular beams, one of them RPBE), the mean absolute error was 0.41 eV (46% of the mean size) in rev-vdW-DF2, 0.50 (55%) in r²SCAN+rVV10, 0.35 (39%) in optB88-vdW and 0.16 (18%) in RPBE. On average rev-vdW-DF2 put the 7 from the gas 0.56 eV (77%) too low, the 5 splittings on the surface 0.29 eV (31%) too low and the 3 recombinations 0.28 eV (22%) too high. In rev-vdW-DF2, 29 differences between them of over 0.2 eV (0.87 on average) were 58% off, and 86% had the right sign. So rev-vdW-DF2 missed our pass mark (0.2 eV and 25%, with differences under 50% off and 85% right in sign). RPBE met it. Trends between faces are barely tested. No measured case had a halogen, a precursor or a large ligand, or was on Mo or a silicide.", "In all 26 whole reactions that were checked against tabulated enthalpies (of metal halides, carbonyls and RuO₄), all four methods put the way from the gaseous precursor to the film too far uphill, by a mean 1.6 to 1.9 eV a molecule (47% to 57% of the mean size). Their spread doesn't show this error, and how it's shared among the steps is unknown.", "A random 162 steps were searched again on PET-MAD alone, about three times as hard and from another seed. In rev-vdW-DF2 its top was over 0.1 eV lower (about 14% of a typical barrier) in 24, and that much higher in 11. Only 10 of the lower ones were converged saddles that lead to the products, and those were at most 0.5 eV lower.", "As a test of the program alone, VASP made r²SCAN+rVV10 single points on the same structures for 1099 steps of smaller fragments without spin. Its barriers differed from our DFT code's by a mean 0.004 eV (0.6% of their mean size), and by at most 0.03."], "outcome": "On the lowest proposed path DFT couldn't converge this step's saddle, so the barrier is only an estimate, which may be too high or too low. The top is no stationary point: DFT relaxed it with its reacting coordinates held where PET-MAD's path was highest, and with springs on any other bond within the adsorbate that was about to part. ", "reaction_energy_eV": {"rev-vdW-DF2": -3.07, "r²SCAN+rVV10": -3.26, "optB88-vdW": -2.91, "RPBE": -2.63, "range": "0.63 eV, 21% of their mean size (0.35 eV without RPBE)", "signs": "agree"}, "in_rev-vdW-DF2": {"apart": {"MoCp2Cl2*": "Mo to 1 Mo; C to 2 Mo (×2); C to 1 Mo (×3); H to 1 Mo; Cl to 2 Mo; Cl to 1 Mo", "AlH2*": "Al to 4 Mo; H to 1 Mo", "AlH2Cl*": "Al to 3 Mo; H to 1 Mo (×2)", "MoCp2Cl*": "Mo to 4 Mo; C to 2 Mo (×6); C to 1 Mo (×4); Cl to 3 Mo"}, "at_the_top": {"bonds_to_the_slab_Å": {"C12–Mo(s)": [2.18], "C14–Mo(s)": [2.34, 2.56], "C16–Mo(s)": [2.25], "H17–Mo(s)": [1.92], "C18–Mo(s)": [2.45, 2.57, 2.63], "C20–Mo(s)": [2.38, 2.41], "Cl22–Mo(s)": [2.51], "Al24–Mo(s)": [2.63, 2.65, 2.92, 3.04], "H25–Mo(s)": [1.89, 2.11]}, "own_bonds_Å": {"Mo1–C2": 2.21, "Mo1–C4": 2.23, "C2–C4": 1.44, "Mo1–C6": 2.36, "C4–C6": 1.43, "Mo1–C8": 2.39, "C6–C8": 1.41, "Mo1–C10": 2.29, "C2–C10": 1.44, "C8–C10": 1.43, "C12–C14": 1.49, "Mo1–C16": 2.15, "C14–C16": 1.51, "C16–H17": 1.22, "C16–C18": 1.51, "C12–C20": 1.49, "C18–C20": 1.51, "Mo1–Cl22": 2.46, "Mo1–Cl23": 2.31, "Al24–H25": 1.89, "Al24–H26": 1.6}, "bader_charge_e": -1.38, "bader_charges_e": {"Mo1": 1.41, "C2": -0.14, "C4": -0.15, "C6": -0.13, "C8": -0.1, "C10": -0.14, "C12": -0.21, "C14": -0.32, "C16": -0.35, "C18": -0.33, "C20": -0.3, "Cl22": -0.6, "Cl23": -0.55, "Al24": 1.34}, "work_function_eV": {"clean": 4.84, "with_it": 4.44}, "d_band_centre_of_the_bonded_atoms_when_clean_eV": -0.2, "moment_of_the_cell_μB": 0.99, "largest_move_of_a_slab_atom_Å": 0.19, "wavenumbers_cm-1": "19 33 47 62 72 78 92 100 109 124 161 166 169 175 232 249 288 288 312 316 353 366 381 388 419 428 531 568 580 591 597 662 679 709 750 762 763 789 802 810 817 825 860 865 880 897 904 918 953 983 988 1004 1022 1038 1049 1088 1103 1144 1160 1232 1236 1240 1324 1347 1349 1399 1415 1818 1822 2880 2954 3025 3050 3100 3109 3140 3147 3156", "structure_Å": "Mo1 0.00 0.00 3.96; C2 -1.12 0.41 5.81; H3 -0.62 0.24 6.76; C4 -1.08 1.63 5.04; H5 -0.59 2.56 5.31; C6 -1.89 1.42 3.87; H7 -2.06 2.14 3.07; C8 -2.39 0.11 3.91; H9 -3.02 -0.33 3.13; C10 -1.92 -0.55 5.09; H11 -2.15 -1.56 5.40; C12 0.68 -3.42 2.22; H13 1.26 -3.96 2.96; C14 0.89 -1.96 2.01; H15 1.83 -1.50 2.37; C16 -0.43 -1.28 2.29; H17 -0.58 -0.28 1.61; C18 -1.46 -2.33 1.95; H19 -2.45 -2.23 2.43; C20 -0.77 -3.68 2.06; H21 -1.21 -4.46 2.68; Cl22 1.22 1.55 2.48; Cl23 1.92 -0.63 5.07; Al24 -1.21 5.05 2.08; H25 -0.95 3.30 1.41; H26 -1.13 4.91 3.67; Mo(s) 0.64 -4.13 0.16; Mo(s) -0.24 -1.36 0.05; Mo(s) 2.45 -1.52 0.03; Mo(s) -2.03 -3.99 0.07; Mo(s) -3.04 -1.48 0.02; Mo(s) 1.56 1.13 0.03; Mo(s) -2.14 3.68 0.00; Mo(s) -2.99 6.24 0.08; Mo(s) 0.62 3.70 0.05; Mo(s) -0.24 6.30 -0.03"}}, "notes": ["MoCp2Cl2* is taken as it lands from the gas, with no full bond from its Mo to the slab. A form with one may be much lower, and may be the one in which it lands on another face.", "Whatever has over nine atoms other than H is in a wider cell than the rest. Each energy is taken against its own cell's clean slab."], "doubts": ["Some of these results are doubtful; see the notes after them."], "notes_on_the_results": {"doubts": ["MoCp2Cl* has a ring that lies on the slab, and holds its Mo by only one carbon, so it's well on the way to splitting."]}, "run_times": ["a search for a fragment's poses with the learned potential PET-MAD (123 atoms): 696 s on 16 vCPUs (AMD EPYC).", "a search for a step's saddles with the learned potential PET-MAD, 2 runs (126 atoms): 4,316 to 5,084 s each on 16 vCPUs (AMD EPYC).", "rev-vdW-DF2 search for a saddle and its ends in our DFT code, with the learned potential PET-MAD choosing the steps (126 atoms): 8,960 s on 16 vCPUs (Intel Xeon).", "rev-vdW-DF2 relaxation of a slab in our DFT code (100 atoms): 112 s on 16 vCPUs (AMD EPYC).", "rev-vdW-DF2 single point on a slab in our DFT code, with a search for lower electronic states, 2 runs (100 atoms): 46 to 698 s each on 16 vCPUs (AMD EPYC).", "r²SCAN+rVV10 single point on a slab in our DFT code, with a search for lower electronic states (100 atoms): 342 s on 16 vCPUs (AMD EPYC).", "optB88-vdW single point on a slab in our DFT code, with a search for lower electronic states (100 atoms): 82 s on 16 vCPUs (AMD EPYC).", "RPBE single point on a slab in our DFT code, with a search for lower electronic states (100 atoms): 78 s on 16 vCPUs (AMD EPYC).", "searches for saddles and their ends with a learned potential, and not DFT (126 atoms): 27 s on one shared H100.", "rev-vdW-DF2 single point on a slab in our DFT code, with a search for lower electronic states (126 atoms): 384 s on 32 vCPUs (Intel Xeon).", "r²SCAN+rVV10 single point on a slab in our DFT code, with a search for lower electronic states (126 atoms): 347 s on 32 vCPUs (AMD EPYC).", "optB88-vdW single point on a slab in our DFT code, with a search for lower electronic states (126 atoms): 251 s on 32 vCPUs (AMD EPYC).", "RPBE single point on a slab in our DFT code, with a search for lower electronic states (126 atoms): 229 s on 32 vCPUs (Intel Xeon).", "rev-vdW-DF2 force constants of an adsorbate by finite differences in our DFT code, 5 runs (126 atoms): 2,199 to 11,035 s each on 16 vCPUs (AMD EPYC, Intel Xeon)."]}